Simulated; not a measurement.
{"formula": "BaS3O9", "space_group": "P2_1", "property": "infrared spectrum", "method": {"name": "r²SCAN, from the harmonic vibrations at Γ and the Born charges", "program": "dft", "known_error": "In our tests of r²SCAN on 200 measured infrared and Raman lines of 41 crystals, half of the frequencies were within 1.6% and nine in ten within 7%, soft ones worst, but no intensity was compared with a measurement."}, "notes": ["By symmetry, the optical modes are 38A + 37B, seen in both Raman and infrared spectra.", "Only a few kinds of bond are examined in naming a mode's motion, so it may also stretch others.", "The lines are at their harmonic, transverse frequencies. Stability away from Γ wasn't calculated. Intensities are areas, averaged over directions and for a mole of the formula as it's written. A relative one has the largest as 100. Brackets give the direction of the field that is absorbed. Only the main shares of the kinetic energy are given.", "The remaining notes are on the crystal's structure and ground state.", "The gap in r²SCAN is typically 20 to 30% too narrow, by our tests."], "caution": "The crystal's structure or ground state is in some doubt; see the notes after the results.", "values": {"infrared_active_lines": 75, "strongest_line_cm-1": 1286, "its_intensity_km_per_mol": 762, "total_intensity_km_per_mol": 6357, "highest_polar_longitudinal_frequency_cm-1": 1346, "lines": [{"frequency_cm-1": 37, "symmetry": "A (∥ b)", "relative_intensity": 0, "raman_active": true, "kinetic_energy": "O 47%, S 29%, Ba 25%"}, {"frequency_cm-1": 42, "symmetry": "A (∥ b)", "relative_intensity": 0, "raman_active": true, "kinetic_energy": "O 39%, Ba 35%, S 26%"}, {"frequency_cm-1": 48, "symmetry": "B (⊥ b)", "relative_intensity": 1, "raman_active": true, "kinetic_energy": "O 51%, Ba 42%"}, {"frequency_cm-1": 52, "symmetry": "B (⊥ b)", "relative_intensity": 0, "raman_active": true, "kinetic_energy": "O 51%, S 45%", "motion": "shifts SO₂ groups"}, {"frequency_cm-1": 57, "symmetry": "A (∥ b)", "relative_intensity": 0, "raman_active": true, "kinetic_energy": "O 53%, S 24%, Ba 23%"}, {"frequency_cm-1": 64, "symmetry": "A (∥ b)", "relative_intensity": 0, "raman_active": true, "kinetic_energy": "O 59%, S 40%"}, {"frequency_cm-1": 67, "symmetry": "B (⊥ b)", "relative_intensity": 0, "raman_active": true, "kinetic_energy": "O 61%, S 25%"}, {"frequency_cm-1": 71, "symmetry": "A (∥ b)", "relative_intensity": 0, "raman_active": true, "kinetic_energy": "Ba 47%, O 35%, S 18%"}, {"frequency_cm-1": 73, "symmetry": "B (⊥ b)", "relative_intensity": 0, "raman_active": true, "kinetic_energy": "O 49%, S 26%, Ba 25%"}, {"frequency_cm-1": 76, "symmetry": "A (∥ b)", "relative_intensity": 0, "raman_active": true, "kinetic_energy": "O 79%"}, {"frequency_cm-1": 82, "symmetry": "B (⊥ b)", "relative_intensity": 0, "raman_active": true, "kinetic_energy": "O 66%, Ba 18%, S 16%"}, {"frequency_cm-1": 85, "symmetry": "B (⊥ b)", "relative_intensity": 0, "raman_active": true, "kinetic_energy": "O 77%, S 19%", "motion": "turns S₂O₇ groups"}, {"frequency_cm-1": 90, "symmetry": "A (∥ b)", "relative_intensity": 1, "raman_active": true, "kinetic_energy": "O 71%, S 19%"}, {"frequency_cm-1": 96, "symmetry": "B (⊥ b)", "relative_intensity": 8, "raman_active": true, "kinetic_energy": "O 53%, S 29%, Ba 18%"}, {"frequency_cm-1": 101, "symmetry": "A (∥ b)", "relative_intensity": 1, "raman_active": true, "kinetic_energy": "O 56%, Ba 35%"}, {"frequency_cm-1": 107, "symmetry": "B (⊥ b)", "relative_intensity": 7, "raman_active": true, "kinetic_energy": "O 71%, Ba 17%"}, {"frequency_cm-1": 108, "symmetry": "A (∥ b)", "relative_intensity": 1, "raman_active": true, "kinetic_energy": "O 64%, S 22%"}, {"frequency_cm-1": 109, "symmetry": "A (∥ b)", "relative_intensity": 2, "raman_active": true, "kinetic_energy": "O 69%, S 20%"}, {"frequency_cm-1": 113, "symmetry": "B (⊥ b)", "relative_intensity": 6, "raman_active": true, "kinetic_energy": "O 58%, Ba 27%, S 15%"}, {"frequency_cm-1": 129, "symmetry": "A (∥ b)", "relative_intensity": 6, "raman_active": true, "kinetic_energy": "O 56%, Ba 22%, S 22%"}, {"frequency_cm-1": 130, "symmetry": "A (∥ b)", "relative_intensity": 0, "raman_active": true, "kinetic_energy": "O 70%, S 20%"}, {"frequency_cm-1": 130, "symmetry": "B (⊥ b)", "relative_intensity": 3, "raman_active": true, "kinetic_energy": "O 58%, S 28%"}, {"frequency_cm-1": 135, "symmetry": "B (⊥ b)", "relative_intensity": 0, "raman_active": true, "kinetic_energy": "O 68%, S 18%"}, {"frequency_cm-1": 141, "symmetry": "A (∥ b)", "relative_intensity": 0, "raman_active": true, "kinetic_energy": "O 75%, S 18%"}, {"frequency_cm-1": 149, "symmetry": "B (⊥ b)", "relative_intensity": 4, "raman_active": true, "kinetic_energy": "O 66%, Ba 19%, S 15%"}, {"frequency_cm-1": 153, "symmetry": "A (∥ b)", "relative_intensity": 0, "raman_active": true, "kinetic_energy": "O 57%, S 40%", "motion": "turns SO₂ groups"}, {"frequency_cm-1": 157, "symmetry": "B (⊥ b)", "relative_intensity": 12, "raman_active": true, "kinetic_energy": "O 63%, S 31%"}, {"frequency_cm-1": 160, "symmetry": "A (∥ b)", "relative_intensity": 4, "raman_active": true, "kinetic_energy": "O 80%", "motion": "bends S₂O₇ groups"}, {"frequency_cm-1": 162, "symmetry": "B (⊥ b)", "relative_intensity": 2, "raman_active": true, "kinetic_energy": "O 82%", "motion": "bends S₂O₇ groups"}, {"frequency_cm-1": 210, "symmetry": "B (⊥ b)", "relative_intensity": 3, "raman_active": true, "kinetic_energy": "O 89%", "motion": "bends S₂O₇ groups"}, {"frequency_cm-1": 213, "symmetry": "A (∥ b)", "relative_intensity": 2, "raman_active": true, "kinetic_energy": "O 90%", "motion": "bends S₂O₇ groups"}, {"frequency_cm-1": 226, "symmetry": "A (∥ b)", "relative_intensity": 0, "raman_active": true, "kinetic_energy": "O 90%", "motion": "turns SO₂ groups"}, {"frequency_cm-1": 227, "symmetry": "B (⊥ b)", "relative_intensity": 8, "raman_active": true, "kinetic_energy": "O 91%", "motion": "turns SO₂ groups"}, {"frequency_cm-1": 315, "symmetry": "B (⊥ b)", "relative_intensity": 0, "raman_active": true, "kinetic_energy": "O 91%", "motion": "bends S₂O₇ groups"}, {"frequency_cm-1": 315, "symmetry": "A (∥ b)", "relative_intensity": 0, "raman_active": true, "kinetic_energy": "O 92%", "motion": "bends S₂O₇ groups"}, {"frequency_cm-1": 320, "symmetry": "B (⊥ b)", "relative_intensity": 0, "raman_active": true, "kinetic_energy": "O 88%", "motion": "bends S₂O₇ groups"}, {"frequency_cm-1": 320, "symmetry": "A (∥ b)", "relative_intensity": 0, "raman_active": true, "kinetic_energy": "O 88%", "motion": "bends S₂O₇ groups"}, {"frequency_cm-1": 323, "symmetry": "A (∥ b)", "relative_intensity": 0, "raman_active": true, "kinetic_energy": "O 84%, S 16%", "motion": "bends S₂O₇ groups"}, {"frequency_cm-1": 327, "symmetry": "B (⊥ b)", "relative_intensity": 0, "raman_active": true, "kinetic_energy": "O 86%", "motion": "bends S₂O₇ groups"}, {"frequency_cm-1": 442, "symmetry": "B (⊥ b)", "relative_intensity": 2, "raman_active": true, "kinetic_energy": "O 98%", "motion": "bends S₂O₇ groups"}, {"frequency_cm-1": 443, "symmetry": "A (∥ b)", "relative_intensity": 0, "raman_active": true, "kinetic_energy": "O 99%", "motion": "bends S₂O₇ groups"}, {"frequency_cm-1": 507, "symmetry": "A (∥ b)", "relative_intensity": 4, "raman_active": true, "kinetic_energy": "O 90%", "motion": "bends S₂O₇ groups"}, {"frequency_cm-1": 510, "symmetry": "B (⊥ b)", "relative_intensity": 0, "raman_active": true, "kinetic_energy": "O 92%", "motion": "bends S₂O₇ groups"}, {"frequency_cm-1": 525, "symmetry": "B (⊥ b)", "relative_intensity": 21, "raman_active": true, "kinetic_energy": "O 71%, S 29%", "motion": "bends SO₂ groups"}, {"frequency_cm-1": 526, "symmetry": "A (∥ b)", "relative_intensity": 0, "raman_active": true, "kinetic_energy": "O 73%, S 27%", "motion": "bends SO₂ groups"}, {"frequency_cm-1": 543, "symmetry": "A (∥ b)", "relative_intensity": 0, "raman_active": true, "kinetic_energy": "O 78%, S 22%", "motion": "bends S₂O₇ groups"}, {"frequency_cm-1": 544, "symmetry": "B (⊥ b)", "relative_intensity": 2, "raman_active": true, "kinetic_energy": "O 78%, S 22%", "motion": "bends S₂O₇ groups"}, {"frequency_cm-1": 546, "symmetry": "A (∥ b)", "relative_intensity": 8, "raman_active": true, "kinetic_energy": "O 58%, S 42%", "motion": "bends S₂O₇ groups"}, {"frequency_cm-1": 559, "symmetry": "B (⊥ b)", "relative_intensity": 30, "raman_active": true, "kinetic_energy": "O 64%, S 36%", "motion": "bends S₂O₇ groups"}, {"frequency_cm-1": 563, "symmetry": "B (⊥ b)", "relative_intensity": 37, "raman_active": true, "kinetic_energy": "O 69%, S 31%", "motion": "bends S₂O₇ groups"}, {"frequency_cm-1": 564, "symmetry": "A (∥ b)", "relative_intensity": 6, "raman_active": true, "kinetic_energy": "O 73%, S 27%", "motion": "bends S₂O₇ groups"}, {"frequency_cm-1": 583, "symmetry": "A (∥ b)", "relative_intensity": 2, "raman_active": true, "kinetic_energy": "O 79%, S 21%", "motion": "bends S₂O₇ groups"}, {"frequency_cm-1": 583, "symmetry": "B (⊥ b)", "relative_intensity": 12, "raman_active": true, "kinetic_energy": "O 79%, S 21%", "motion": "bends S₂O₇ groups"}, {"frequency_cm-1": 656, "symmetry": "A (∥ b)", "relative_intensity": 0, "raman_active": true, "kinetic_energy": "O 73%, S 27%", "motion": "bends S₂O₇ groups"}, {"frequency_cm-1": 656, "symmetry": "B (⊥ b)", "relative_intensity": 0, "raman_active": true, "kinetic_energy": "O 74%, S 26%", "motion": "bends S₂O₇ groups"}, {"frequency_cm-1": 717, "symmetry": "A (∥ b)", "relative_intensity": 18, "raman_active": true, "kinetic_energy": "O 83%, S 17%", "motion": "stretches S–O antisymmetrically"}, {"frequency_cm-1": 721, "symmetry": "B (⊥ b)", "relative_intensity": 65, "raman_active": true, "kinetic_energy": "O 86%", "motion": "stretches S–O antisymmetrically"}, {"frequency_cm-1": 754, "symmetry": "B (⊥ b)", "relative_intensity": 31, "raman_active": true, "kinetic_energy": "O 62%, S 38%", "motion": "stretches S–O"}, {"frequency_cm-1": 757, "symmetry": "A (∥ b)", "relative_intensity": 0, "raman_active": true, "kinetic_energy": "O 65%, S 35%", "motion": "stretches S–O"}, {"frequency_cm-1": 1047, "symmetry": "B (⊥ b)", "relative_intensity": 23, "raman_active": true, "kinetic_energy": "O 95%", "motion": "stretches S–O symmetrically"}, {"frequency_cm-1": 1047, "symmetry": "A (∥ b)", "relative_intensity": 0, "raman_active": true, "kinetic_energy": "O 96%", "motion": "stretches S–O symmetrically"}, {"frequency_cm-1": 1104, "symmetry": "B (⊥ b)", "relative_intensity": 8, "raman_active": true, "kinetic_energy": "O 84%, S 16%", "motion": "stretches S–O symmetrically"}, {"frequency_cm-1": 1107, "symmetry": "A (∥ b)", "relative_intensity": 7, "raman_active": true, "kinetic_energy": "O 84%, S 16%", "motion": "stretches S–O symmetrically"}, {"frequency_cm-1": 1154, "symmetry": "A (∥ b)", "relative_intensity": 0, "raman_active": true, "kinetic_energy": "O 76%, S 24%", "motion": "stretches S–O symmetrically"}, {"frequency_cm-1": 1156, "symmetry": "B (⊥ b)", "relative_intensity": 16, "raman_active": true, "kinetic_energy": "O 76%, S 24%", "motion": "stretches S–O symmetrically"}, {"frequency_cm-1": 1211, "symmetry": "A (∥ b)", "relative_intensity": 50, "raman_active": true, "kinetic_energy": "O 56%, S 44%", "motion": "stretches S–O antisymmetrically"}, {"frequency_cm-1": 1219, "symmetry": "B (⊥ b)", "relative_intensity": 16, "raman_active": true, "kinetic_energy": "O 56%, S 44%", "motion": "stretches S–O antisymmetrically"}, {"frequency_cm-1": 1242, "symmetry": "B (⊥ b)", "relative_intensity": 72, "raman_active": true, "kinetic_energy": "O 56%, S 44%", "motion": "stretches S–O antisymmetrically"}, {"frequency_cm-1": 1243, "symmetry": "A (∥ b)", "relative_intensity": 65, "raman_active": true, "kinetic_energy": "O 56%, S 44%", "motion": "stretches S–O antisymmetrically"}, {"frequency_cm-1": 1268, "symmetry": "A (∥ b)", "relative_intensity": 2, "raman_active": true, "kinetic_energy": "O 56%, S 44%", "motion": "stretches S–O antisymmetrically"}, {"frequency_cm-1": 1286, "symmetry": "B (⊥ b)", "relative_intensity": 100, "raman_active": true, "kinetic_energy": "O 54%, S 46%", "motion": "stretches S–O antisymmetrically"}, {"frequency_cm-1": 1295, "symmetry": "A (∥ b)", "relative_intensity": 32, "raman_active": true, "kinetic_energy": "O 54%, S 46%", "motion": "stretches S–O antisymmetrically"}, {"frequency_cm-1": 1308, "symmetry": "B (⊥ b)", "relative_intensity": 63, "raman_active": true, "kinetic_energy": "O 55%, S 45%", "motion": "stretches S–O antisymmetrically"}, {"frequency_cm-1": 1316, "symmetry": "A (∥ b)", "relative_intensity": 51, "raman_active": true, "kinetic_energy": "O 58%, S 42%", "motion": "stretches S–O antisymmetrically"}, {"frequency_cm-1": 1332, "symmetry": "B (⊥ b)", "relative_intensity": 11, "raman_active": true, "kinetic_energy": "O 57%, S 43%", "motion": "stretches S–O antisymmetrically"}]}, "structure": {"cell": {"a": 8.088, "b": 7.867, "c": 7.592, "beta": 121.82}, "sites": [["Ba", "2a", 0.2745, 0, 0.3227], ["S", "2a", 0.1066, 0.136, 0.7299], ["S", "2a", 0.2145, 0.5145, 0.2502], ["S", "2a", 0.3748, 0.5221, 0.8743], ["O", "2a", 0.0718, 0.4971, 0.3401], ["O", "2a", 0.0903, 0.5546, 0.0325], ["O", "2a", 0.0181, 0.3013, 0.7036], ["O", "2a", 0.3081, 0.6905, 0.795], ["O", "2a", 0.166, 0.0966, 0.5864], ["O", "2a", 0.2503, 0.0945, 0.944], ["O", "2a", 0.3083, 0.3498, 0.2993], ["O", "2a", 0.3533, 0.6497, 0.3688], ["O", "2a", 0.4278, 0.4149, 0.7565]], "relaxed_in": "r²SCAN", "starting_structure": "a calculated one from the Alexandria database"}, "ground_state": {"method": "r²SCAN", "program": "dft", "energy_above_hull_meV_per_atom": 3, "magnetic_order": "none"}, "notes_on_the_results": {"notes": ["The Born charges, as means over directions and each element's atoms, are 2.85 for Ba, 2.94 for S and −1.30 for O. A line's dipole needn't follow from the mean Born charges, since their principal values run from 1.46 to 3.80 for S and from −2.94 to −0.39 for O.", "The remaining notes are on the crystal's structure and ground state.", "The crystal's relaxation moved far from the starting structure."]}, "run_times": {"this_property": ["r²SCAN DFPT Γ-point phonons, permittivity and Born charges with their ground state (26 atoms, 3×3×3 k-mesh, further k-points of its own for the field's response): 81 s on 16 vCPUs (AMD EPYC)."]}}